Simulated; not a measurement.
{"title": "HF splitting its H–F bond, from starts over Ga and As, on bare In₀.₅Ga₀.₅As(110)", "sort": "an etchant's dissociation", "process": "chemical etching, by neutral molecules or atoms in a vacuum, with no ions, light or solvent", "equation": "the surface + HF(g) → F (on 1 Ga) + H (on 1 As)", "notation": "A star marks an atom that is bound to the rest of the solid, a dot a dangling bond, and (g) one molecule or atom in the gas.", "surface": "bare In₀.₅Ga₀.₅As(110).", "molecules": ["HF, hydrogen fluoride"], "series": [{"series": "A molecule parts over two of the surface's atoms (the proton's relay: none; the surface: bare In₀.₅Ga₀.₅As(110); the atoms to which its halves are drawn: Ga and As)", "what_changes": "the etchant", "here": "HF"}, {"series": "A molecule parts over two of the surface's atoms (the etchant: HF; the proton's relay: none; the atoms to which its halves are drawn: a cation and As)", "what_changes": "the surface and its site", "here": "bare In₀.₅Ga₀.₅As(110); Ga and As"}, {"series": "A molecule parts over two of the surface's atoms (the etchant: HF; the proton's relay: none; the surface: bare In₀.₅Ga₀.₅As(110); the atoms to which its halves are drawn: Ga and As; the earlier steps' gas: HF)", "what_changes": "the number of earlier steps on that atom", "here": "0"}], "method": {"slab": "The slab was cut from the bulk crystal, with 5 atomic layers and a bare, relaxed back. The lowest 2 are held. For this record DFT relaxed all but the 24 held atoms of the slab's 60 (Ga₁₅In₁₅As₃₀), in a periodic cell of 10.16 by 14.35 Å at 90° (1.46 nm²) that is 22.5 Å high. The cell's sides and the held atoms' places were set beforehand, with our DFT code, another plane-wave PAW code.", "dft": "Plane-wave PAW DFT in VASP 6.6.1, with a cutoff of 500 eV, a 2×2 mesh of k-points shifted from Γ by 0.5 and 0.5 of a step, Gaussian smearing of 0.01 eV and a dipole correction. Each gas is one molecule in a box, at the same cutoff. The PAW datasets are VASP's As_GW, As_d, F_GW_new, Ga_d, H_GW and In_d, whose projectors are applied in real space on slabs. Of an element's two, the one with the d shell as valence is for its atoms in the bonds that the search named, those that leave, those bound to N, O or F before the step, and a gas's. Structures were converged on r²SCAN+rVV10's own forces, to 0.045 eV/Å unless a doubt says otherwise, by our optimiser, in which a learned potential only chooses the next point. Each energy is then a single point from a fresh start, with its total moment held at a whole number. Where a closed shell on a slab had orbitals that polarise easily, or a narrow gap, a start with opposed moments was tried too, and a triplet if that won, if the gap was narrow or, in r²SCAN+rVV10, if one atom had filled and empty levels close together. A molecule with a small gap was tried at other total moments. Other methods began from r²SCAN+rVV10's moments, and on a slab kept an open shell's total. The lowest state is given, and that search can miss a lower one. The values in HSE06-D3(BJ), rev-vdW-DF2 and RPBE are such single points on r²SCAN+rVV10's structures, and not those methods' own minima or saddles. RPBE has no dispersion term, so can put a state that dispersion binds, as it does a large adsorbed molecule, far too high. Short launches in RPBE start each run, seed its spins, and print the charges of r²SCAN+rVV10's orbitals, which they then hold still. Their energies and forces, of which VASP can warn, aren't used. HSE06's exact exchange is on VASP's coarser grid (PRECFOCK = Fast), which by an estimate puts about 1% of such cases off by 0.02 to 0.05 eV, or over 10% of a small value.", "search": "Paths were searched with the potential PET-MAD (PET-MAD-S 1.6, learned from r²SCAN without spin), with D3(BJ) added. From 3 choices of reacting atoms it relaxed 97 poses with the bonds half made, tried to climb from 3 of them to saddles, and drove the bonds from 10 other starts, and found 13 paths, repeats included. The choices were of these sorts: over two bonded atoms; over two atoms that aren't bonded. 5 of the lowest paths were then tried in DFT. The record gives one that runs downhill from the gas if there is one, and otherwise the lowest, preferring those without side reactions. Each saddle has a negative curvature in DFT, and was followed down on both sides. A lower path, or another reaction altogether, may exist. Any barrier between the gas and the path's start wasn't searched for in DFT. Beside those counts, a second search from 23 new starts, with another learned potential, offered DFT two further paths.", "zero_point_terms": "They are harmonic, from the vibrations of 10 atoms at and around the reacting bonds, with all the others held. DFT's are from central differences of 0.03 Å, which soften the turning of an X–H, so that a free H₂'s or HF's reads up to about 200i cm⁻¹. "}, "known_errors": ["This sort of step hasn't been checked against measurements. Where 17 saddles from the same search were set against experiments, mostly for small molecules on silicon and metals, r²SCAN+rVV10's energy from the gas was off by 0.38 eV on average (70% of their mean size), and too low in 16. These checks, and any counts of repeated searches, are from calculations in our DFT code, another code. The quickest 26 of 28 steps that were searched afresh in both codes had the same sort of outcome, though in one a search found only a part of the path. Their r²SCAN+rVV10 barriers and other energies differed by a mean 0.018 eV (under 2%), and by at most 0.05 eV but for two reaction energies (0.13 and 0.28 eV), whose searches probably found different products. The other 2 weren't compared.", "In a random 44 steps with a whole barrier, a harder search from another seed moved that by a mean 0.04 eV (3%), and lowered no highest saddle by over 0.05 eV, but in two it found only a barrier 0.3 or 0.5 eV (5 or 48%) higher. Of eight with a partial or stray path, it lowered one by 1.05 eV (75% of those barriers' mean). Of 11 with no barrier, it gave a saddle in one. ", "Energies are electronic ones, extrapolated to no smearing, with no zero-point, thermal or entropy terms and no spin–orbit coupling. They hold for this slab and coverage, and the slab's size wasn't varied for this case."], "doubts": ["The alloy is modelled as ordered, with alternate cube planes of In and Ga, so that the two alternate along the face's chains."], "reacting_bonds": {"mechanism_searched": "The molecule's F is drawn towards Ga, but may end elsewhere. Its H is drawn towards As, but may end elsewhere.", "site_and_mechanism": "over two atoms that aren't bonded", "bonds_to_break": ["F61–H62"], "pairs_that_the_search_drew_together": ["Ga55–F61", "As51–H62"]}, "outcome": "One saddle was found on the path.", "values": [{"quantity": "barrier"}, {"quantity": "saddle's energy from the gas", "definition": "The energy of the saddle less that of the reactants apart. It's negative where the saddle lies below the gas's level.", "eV": {"r²SCAN+rVV10": -0.3, "HSE06-D3(BJ)": -0.11, "rev-vdW-DF2": -0.25, "RPBE": 0.1}, "agreement": "The slab's 3 methods with dispersion agree on the sign, and span 0.19 eV, or 63% of r²SCAN+rVV10's value. RPBE, without dispersion, has the opposite sign to r²SCAN+rVV10.", "zero_point_term_to_add_eV": {"r²SCAN+rVV10": -0.08}}, {"quantity": "reverse barrier"}, {"quantity": "adsorption energy", "definition": "The energy of the path's start less that of the reactants apart. It's negative where the gas binds, before it reacts. Only places near the reacting sites were searched.", "eV": {"r²SCAN+rVV10": -0.59, "HSE06-D3(BJ)": -0.51, "rev-vdW-DF2": -0.49, "RPBE": -0.22}, "agreement": "The slab's 3 methods with dispersion agree on the sign, and span 0.10 eV, or 17% of r²SCAN+rVV10's value. RPBE, without dispersion, has the same sign as r²SCAN+rVV10.", "zero_point_term_to_add_eV": {"r²SCAN+rVV10": 0.05}}, {"quantity": "reaction energy", "definition": "The energy of the path's end less that of the reactants apart. It's negative where the step releases energy. The product is the minimum in which this path ends, and may not be the lowest.", "eV": {"r²SCAN+rVV10": -0.71, "HSE06-D3(BJ)": -0.59, "rev-vdW-DF2": -0.61, "RPBE": -0.33}, "agreement": "The slab's 3 methods with dispersion agree on the sign, and span 0.12 eV, or 17% of r²SCAN+rVV10's value. RPBE, without dispersion, has the same sign as r²SCAN+rVV10.", "zero_point_term_to_add_eV": {"r²SCAN+rVV10": 0.0}}, {"quantity": "reaction energy to the lowest product found", "definition": "The energy of the same bond's splitting, to the lowest product of a separate search over sites and conformers, which a learned potential proposed and DFT relaxed. No path to that product was calculated. This case's series take this value. Its route or site: over two bonded atoms. In it As49 is bonded to H62, Ga44, Ga55 and In52; Ga55 is bonded to F61, As58, As46 and As49; F61 is bonded to Ga55; H62 is bonded to As49.", "eV": {"r²SCAN+rVV10": -0.93, "HSE06-D3(BJ)": -0.83, "rev-vdW-DF2": -0.79, "RPBE": -0.52}, "agreement": "The slab's 3 methods with dispersion agree on the sign, and span 0.14 eV, or 15% of r²SCAN+rVV10's value. RPBE, without dispersion, has the same sign as r²SCAN+rVV10."}], "states": {"about": "All of these are r²SCAN+rVV10's, unless a key names another method. An atom's number is its place in the cell, and a bonded neighbour is any atom within about 1.3 times the sum of the covalent radii, which at a saddle can be a mere contact. Energies count from the surface before the step, with any arriving gas far away. An imaginary wavenumber is from DFT's curvature along a direction that the optimiser's model gave, so its size is roughly a lower limit. Stiff vibrations are the harmonic ones above 1300 cm⁻¹, of the atoms around the reacting bonds alone. A slab's gap and edges are those of the whole thin slab at its k-points, surface states and underside included, so they aren't the material's own. Those points omit Γ, so they can overstate even the slab's gap, and serve only to compare states. Where a molecule has no bound empty level, its LUMO is a state of its box. The dipole is the whole cell's, and is positive where its positive end is on top. Bader's charges are from VASP's smooth valence density, in basins that critic2 found, and in tests lay up to 0.23 e from those of our DFT code (about 6% of Si's, and 10% of H's). ", "in_order": [{"state": "the surface before the step", "is": "a minimum", "bonded_neighbours_Å": {"As51": "Ga57 2.43, Ga43 2.47, In54 2.60", "Ga55": "As58 2.43, As46 2.43, As49 2.43"}, "bader_charges_e": {"As51": -0.62, "Ga55": 0.64}, "gap_eV": {"r²SCAN+rVV10": 1.63, "HSE06-D3(BJ)": 1.97}, "band_edges_from_the_vacuum_eV": {"r²SCAN+rVV10": {"highest_filled": -5.39, "lowest_empty": -3.75}, "HSE06-D3(BJ)": {"highest_filled": -5.54, "lowest_empty": -3.57}}, "dipole_e_Å": 0.0}, {"state": "the arriving gas", "is": "a molecule of HF", "lengths_Å": {"F61–H62": 0.92}, "stiff_vibrations_per_cm": [4055], "bonded_neighbours_Å": {"F61": "H62 0.92", "H62": "F61 0.92"}, "bader_charges_e": {"F61": -0.77, "H62": 0.77}, "homo_lumo_gap_eV": {"r²SCAN+rVV10": 9.72, "HSE06-D3(BJ)": 10.73}}, {"state": "the path's start", "is": "a minimum", "energy_eV": -0.59, "lengths_Å": {"F61–H62": 0.96, "Ga55–F61": 2.33, "As51–H62": 2.31}, "stiff_vibrations_per_cm": [3120], "bonded_neighbours_Å": {"As51": "Ga57 2.43, Ga43 2.48, In54 2.62", "Ga55": "F61 2.33, As46 2.44, As49 2.45, As58 2.45", "F61": "H62 0.96, Ga55 2.33", "H62": "F61 0.96"}, "bader_charges_e": {"As51": -0.74, "Ga55": 0.78, "F61": -0.82, "H62": 0.73, "sum over the atoms from the gas": -0.09}, "gap_eV": {"r²SCAN+rVV10": 1.65, "HSE06-D3(BJ)": 1.99}, "dipole_e_Å": -0.03}, {"state": "the saddle", "is": "a saddle", "energy_eV": -0.3, "lengths_Å": {"F61–H62": 1.32, "Ga55–F61": 1.98, "As51–H62": 1.72}, "imaginary_wavenumber_per_cm": 806, "bonded_neighbours_Å": {"As51": "H62 1.72, Ga57 2.44, Ga43 2.48, In54 2.66", "Ga55": "F61 1.98, As46 2.44, As49 2.47, As58 2.52", "F61": "Ga55 1.98", "H62": "As51 1.72"}, "bader_charges_e": {"As51": -0.64, "Ga55": 0.93, "F61": -0.74, "H62": 0.31, "sum over the atoms from the gas": -0.42}, "gap_eV": {"r²SCAN+rVV10": 1.62, "HSE06-D3(BJ)": 1.99}, "dipole_e_Å": -0.06}, {"state": "the path's end", "is": "a minimum", "energy_eV": -0.71, "lengths_Å": {"F61–H62": 2.79, "Ga55–F61": 1.81, "As51–H62": 1.51}, "stiff_vibrations_per_cm": [2195], "bonded_neighbours_Å": {"As51": "H62 1.51, Ga57 2.47, Ga43 2.51, In54 2.66", "Ga55": "F61 1.81, As49 2.48, As58 2.49, As46 2.50", "F61": "Ga55 1.81", "H62": "As51 1.51"}, "bader_charges_e": {"As51": -0.33, "Ga55": 1.05, "F61": -0.76, "H62": -0.15, "sum over the atoms from the gas": -0.91}, "gap_eV": {"r²SCAN+rVV10": 1.6, "HSE06-D3(BJ)": 1.98}, "dipole_e_Å": -0.16}]}, "structures": {"about": "Positions in Å of the reacting groups and the atoms that hold them, with the vacuum along +z. The minima and saddles are r²SCAN+rVV10's. The slab is periodic in its plane, so two bonded atoms may be printed a cell apart.", "the path's start": "Ga43 6.81 13.03 12.53; As46 6.01 15.36 12.56; As49 9.40 16.94 14.80; As51 6.03 12.18 14.73; In54 7.07 9.82 14.27; Ga55 7.03 16.79 14.26; Ga57 3.67 12.19 14.14; As58 6.07 18.92 15.01; F61 6.52 15.20 15.89; H62 6.39 14.29 15.61", "the saddle": "Ga43 6.81 13.07 12.40; As46 5.99 15.37 12.49; As49 9.37 16.93 14.81; As51 6.00 12.20 14.58; In54 7.14 9.81 14.30; Ga55 6.97 16.52 14.40; Ga57 3.60 12.25 14.14; As58 6.05 18.77 15.05; F61 6.62 14.98 15.60; H62 6.41 13.71 15.29", "the path's end": "Ga43 6.84 13.14 12.44; As46 6.04 15.43 12.64; As49 9.44 17.01 14.82; As51 5.89 11.90 14.41; In54 7.14 9.56 14.27; Ga55 6.99 16.70 14.57; Ga57 3.46 12.19 14.14; As58 6.09 18.97 15.04; F61 6.54 15.54 15.88; H62 6.31 12.77 15.57"}, "run_times": ["search for the step's paths with the learned potential PET-MAD and D3(BJ) (62 atoms): 310 s on 16 vCPUs (AMD EPYC).", "starts for a second search with the learned potential PET-MAD and D3(BJ) (62 atoms): 115 s on 8 vCPUs (AMD EPYC).", "searches for saddles and their ends with a learned potential, and not DFT (62 atoms): 20 s on one shared H100.", "single points on a second search's paths with the learned potential PET-MAD and D3(BJ) (62 atoms): 34 s on 4 vCPUs (AMD EPYC).", "r²SCAN+rVV10 relaxation in VASP, with the learned potential PET-MAD choosing the steps, 7 runs (60 to 62 atoms): 830 to 1,679 s each on 32 vCPUs (AMD EPYC).", "r²SCAN+rVV10 single point in VASP, after a rough start in RPBE, 10 runs (60 to 62 atoms): 881 to 1,940 s each on 32 vCPUs (AMD EPYC, Intel Xeon).", "r²SCAN+rVV10 relaxation of a molecule in VASP, with the learned potential PET-MAD choosing the steps (2 atoms): 112 s on 8 vCPUs (AMD EPYC).", "r²SCAN+rVV10 single point of a molecule in VASP, after a rough start in RPBE (2 atoms): 94 s on 8 vCPUs (AMD EPYC).", "r²SCAN+rVV10 search for saddles and their ends in VASP, with the learned potential PET-MAD choosing the steps (62 atoms): 4,815 s on 32 vCPUs (AMD EPYC).", "search for the lowest product with the learned potential PET-MAD and D3(BJ) (62 atoms): 90 s on 16 vCPUs (Intel Xeon).", "rev-vdW-DF2 single point in VASP, after a rough start in RPBE, 5 runs (60 to 62 atoms): 864 to 1,117 s each on 32 vCPUs (AMD EPYC, Intel Xeon).", "RPBE single point in VASP, after a rough start in RPBE, 5 runs (60 to 62 atoms): 494 to 963 s each on 32 vCPUs (AMD EPYC).", "HSE06-D3(BJ) single point in VASP, after a rough start in RPBE, 5 runs (60 to 62 atoms): 7,591 to 12,827 s each on 32 vCPUs (AMD EPYC, Intel Xeon).", "rev-vdW-DF2 single point of a molecule in VASP, after a rough start in RPBE (2 atoms): 34 s on 8 vCPUs (AMD EPYC).", "RPBE single point of a molecule in VASP, after a rough start in RPBE (2 atoms): 20 s on 8 vCPUs (AMD EPYC).", "HSE06-D3(BJ) single point of a molecule in VASP, after a rough start in RPBE (2 atoms): 30 s on 8 vCPUs (AMD EPYC).", "r²SCAN+rVV10 force constants by finite differences in VASP, 4 runs (60 to 62 atoms): 6,683 to 14,706 s each on 32 vCPUs (AMD EPYC).", "r²SCAN+rVV10 force constants by finite differences in VASP (2 atoms): 263 s on 8 vCPUs (AMD EPYC)."]}